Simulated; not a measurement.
{"property": "core-level binding energies and their shifts (XPS)", "surface": "bare CoSi₂(111), ending in a Si–Co–Si trilayer", "species": "InCl3 (indium trichloride), after a reaction on the surface. It is split into Cl2In (bonded to the surface's Co and Si) and Cl (bonded to the surface's Co and Si). Within the adsorbate 1 In–Cl bond opened.", "structure_from": "r²SCAN+rVV10 in our DFT code relaxed it, after a search with a learned potential. That search was for the whole adsorbate and met this product on the way, so other products may lie lower, and the barrier to it wasn't calculated. In that functional it lies at -2.90 eV from the clean slab and the free adsorbate.", "series": ["Core levels of the products of the adsorption of the compounds MCl3 on bare CoSi₂(111), ending in a Si–Co–Si trilayer, changing the central atom M", "Core levels of the products of the adsorption of InCl3 on bare silicides and aluminides, changing the compound"], "slab": "The slab was cut from the bulk crystal, with 3 Si–Co–Si trilayers. The lowest is held at the bulk's places. Here its cell has 54 Si, 27 Co, In and 3 Cl in all, on 1.10 nm², which makes 0.91 of the added species per nm².", "definition": "A binding energy is the energy that takes one electron out of that atom's core shell, with the other electrons relaxed and the nuclei held, as in the main line of an X-ray photoelectron spectrum (XPS). It counts from the Fermi level. For a shift from a gas, the clean face's work function is added. A shift is this line less the other, so that a positive one is a higher binding energy. Its initial-state part is the change in the depth of the shell's Kohn–Sham level without a hole, and its final-state part is the rest, which is negative where the hole is better screened. Satellites, multiplets and vibrations are left out.", "method": "Plane-wave PAW DFT in VASP 6.6.1, in r²SCAN, RPBE and PBEsol, all on that one structure, with a cutoff of 450 eV, real-space projectors, Gaussian smearing of 0.15 eV, a shifted 3×3 mesh, and the Coulomb kernel cut off across the vacuum. The PAW files are Si_GW, Co, In_d and Cl_GW. Each energy is the difference of two self-consistent total energies, with and without the hole (ΔSCF). The hole is spherical and has no spin, and the rest of the core is frozen. The runs have no spin. The electron goes to the Fermi level. Our own classical correction, for a charge and its mirror image with the calculated dipole, takes out the repulsion of the hole's periodic images. Charges are Bader's, from critic2, and count the hole's own. They're only a rough guide to a shift, since a hole makes its atom's basin swell, and the border between two atoms of one element moves easily. So a species' gain of Bader electrons overstates what the hole draws from the slab, most of all where its atom is bonded to the surface. A bond here is a distance within about 0.4 Å of the sum of two covalent radii.", "scale": "The calculation gives only differences, so each functional is made to match one measured line of each element, which no shift depends on: In 3d5/2 at 443.9 eV from the Fermi level in indium (as given by the X-Ray Data Booklet); Cl 2p3/2 at 207.39 eV in HCl gas (as given by Beach, 1985); Co 2p3/2 at 778.06 eV from the Fermi level in CoTe₂ (as given by Shelke et al., 2025); Si 2p3/2 at 107.1 eV in SiH4 gas (our estimate from the 107.3 eV that Ozaki et al., 2016 give for Si 2p, which we take for the doublet's centre).", "known_errors": "Our lab check was on faces of metals, clean and with atoms or small molecules. r²SCAN missed 19 measured shifts of the substrate's own top atoms by 0.07 eV on average, or 20% of their mean size (RPBE by 0.06 eV and PBEsol by 0.06 eV), and by 0.1 at most, and had the right sign in 15 of the 15 of 0.2 eV or more. It missed 34 binding energies by 0.20 eV on average, or 0.05% (RPBE by 0.26 eV and PBEsol by 0.27 eV), and by 0.7 at most. In a change of those from one species or surface to another it missed by 0.29 eV, or 23% of the changes' mean size. That met our own marks. It had no case like this one, with such a species on this sort of substrate, so these values' errors may be larger. The scale of In and Co is set in a metallic crystal, and carries over to other materials less well. On such scales r²SCAN's binding energies of gases were off from measurements by -0.1 to +0.1 eV for Sn, -1.2 to -0.3 eV for Ti, -1.1 to -0.3 eV for Cr, +0.3 to +0.4 eV for Fe and +0.2 to +0.9 eV for Co (at most 0.3%), and no other element was tested. A distance between such a line and another element's has that error too, and shifts between like compounds should be surer. On the molecules by which we chose the PAW files, r²SCAN's shifts differed on average from those of all-electron PySCF, whose whole core relaxes, by 0.04 eV for In (2%; 3 molecules; 0.08 eV in the final-state part alone), 0.09 eV for Cl (3%; 7 molecules; 0.03 eV in the final-state part alone), 0.04 eV for Co (5%; 2 molecules; 0.17 eV in the final-state part alone) and 0.18 eV for Si (7%; 6 molecules; 0.11 eV in the final-state part alone). In tests on Al, Cu or Ru, a line moved by 0.02 eV on average and 0.07 at most with the holes twice as far apart, at the same coverage (6 holes, in PBEsol); by 0.01 eV on average and 0.02 at most with a finer k-mesh (6 holes, in PBEsol); by 0.04 eV on average and 0.14 at most with a cutoff of 600 eV and exact projectors (6 holes, in r²SCAN). At the top of a tall species the holes' distance moved one by 0.11 eV. No thicker slab of a metal was tested. No shift of a surface species from a free molecule was checked against measurements, and such a one also has the error of the face's vacuum level. The lines are for this coverage, and include the field of the species in the other cells. In three PBEsol tests outside metals, a quarter of the coverage moved a line by 0.14 to 0.37 eV, or 14 to 27% of the species' change to the vacuum level. A line also depends on its structure: bonds 0.02 Å shorter moved one molecule's Hf 4f by 0.22 eV.", "not_calculated": "The lines of 1 further sort of atom in or beside the species.", "substrate": {"about": "Its own lines are of a hole in a supercell of 81 atoms of the bulk crystal, at the slab's calculated lattice. The scales' crystals have lattices of their own, so even a pure metal's line can differ a little from the one that sets its scale.", "binding_energy_eV": {"Co 2p3/2": {"r²SCAN": 778.54, "RPBE": 778.61, "PBEsol": 778.59}, "Si 2p3/2": {"r²SCAN": 99.39, "RPBE": 99.5, "PBEsol": 99.58}}, "clean_face's_work_function_eV": {"r²SCAN": 5.29, "RPBE": 5.06, "PBEsol": 5.2}, "work_function_with_the_species_in_r²SCAN_eV": 5.44}, "lines": [{"line": "In 3d5/2", "atom": "In1", "which_is": "In in Cl2In, bonded to 2 Cl, and to Co and 2 Si of the surface", "atoms_like_it_with_itself": 1, "bond_lengths_ang": {"Cl": [2.3, 2.77], "surface Co": [2.49], "surface Si": [2.79, 2.84]}, "height_over_the_clean_face's_outermost_heavy_atom_ang": 1.9, "binding_energy_eV": {"r²SCAN": 444.61, "RPBE": 444.56, "PBEsol": 444.54}, "shifts": [{"from": "free InCl3's In bonded to 3 Cl", "eV": {"r²SCAN": -3.4, "RPBE": -3.44, "PBEsol": -3.41}, "initial-state_part_in_r²SCAN_eV": -0.4, "final-state_part_in_r²SCAN_eV": -3.0}], "in_r²SCAN": {"bader_charge_without_and_with_the_hole_e": [1.02, 1.08], "species'_gain_of_bader_electrons_with_the_hole": 0.91, "correction_for_the_hole's_images_already_included_eV": -0.01}}, {"line": "Cl 2p3/2", "atom": "Cl2", "which_is": "Cl, bonded to Si and Co of the surface", "atoms_like_it_with_itself": 1, "bond_lengths_ang": {"surface Si": [2.16], "surface Co": [2.4]}, "height_over_the_clean_face's_outermost_heavy_atom_ang": 1.7, "binding_energy_eV": {"r²SCAN": 198.78, "RPBE": 198.81, "PBEsol": 198.85}, "shifts": [{"from": "free InCl3's Cl bonded to In", "eV": {"r²SCAN": -1.85, "RPBE": -1.97, "PBEsol": -1.9}, "initial-state_part_in_r²SCAN_eV": 0.91, "final-state_part_in_r²SCAN_eV": -2.76}], "in_r²SCAN": {"bader_charge_without_and_with_the_hole_e": [-0.67, -0.09], "species'_gain_of_bader_electrons_with_the_hole": 0.48, "correction_for_the_hole's_images_already_included_eV": -0.01}}, {"line": "Cl 2p3/2", "atom": "Cl3", "which_is": "Cl in Cl2In, bonded to In, and to Si of the surface", "atoms_like_it_with_itself": 1, "bond_lengths_ang": {"In": [2.77], "surface Si": [2.21]}, "height_over_the_clean_face's_outermost_heavy_atom_ang": 2.1, "binding_energy_eV": {"r²SCAN": 198.62, "RPBE": 198.63, "PBEsol": 198.66}, "shifts": [{"from": "free InCl3's Cl bonded to In", "eV": {"r²SCAN": -2.02, "RPBE": -2.15, "PBEsol": -2.1}, "initial-state_part_in_r²SCAN_eV": 0.58, "final-state_part_in_r²SCAN_eV": -2.6}], "in_r²SCAN": {"bader_charge_without_and_with_the_hole_e": [-0.71, -0.07], "species'_gain_of_bader_electrons_with_the_hole": 0.51, "correction_for_the_hole's_images_already_included_eV": -0.02}}, {"line": "Cl 2p3/2", "atom": "Cl4", "which_is": "Cl in Cl2In, bonded to In", "atoms_like_it_with_itself": 1, "bond_lengths_ang": {"In": [2.3]}, "height_over_the_clean_face's_outermost_heavy_atom_ang": 4.1, "doubt": "The hole draws much of an electron from the slab, although it lies over 4 Å above the surface. That state may be weak in a spectrum, whose main line would then lie higher.", "binding_energy_eV": {"r²SCAN": 198.33, "RPBE": 198.38, "PBEsol": 198.36}, "shifts": [{"from": "free InCl3's Cl bonded to In", "eV": {"r²SCAN": -2.3, "RPBE": -2.39, "PBEsol": -2.4}, "initial-state_part_in_r²SCAN_eV": -0.28, "final-state_part_in_r²SCAN_eV": -2.02}], "in_r²SCAN": {"bader_charge_without_and_with_the_hole_e": [-0.54, 0.06], "species'_gain_of_bader_electrons_with_the_hole": 0.71, "correction_for_the_hole's_images_already_included_eV": -0.15}}, {"line": "Co 2p3/2", "atom": "Co5", "which_is": "surface Co bonded to 7 Si, and to In of the species", "atoms_like_it_with_itself": 1, "bond_lengths_ang": {"Si": "2.27 to 2.35", "species In": [2.49]}, "height_over_the_clean_face's_outermost_heavy_atom_ang": -0.6, "binding_energy_eV": {"r²SCAN": 778.39, "RPBE": 778.45, "PBEsol": 778.45}, "shifts": [{"from": "the substrate's own line", "eV": {"r²SCAN": -0.15, "RPBE": -0.15, "PBEsol": -0.14}, "initial-state_part_in_r²SCAN_eV": -0.03, "final-state_part_in_r²SCAN_eV": -0.12}], "in_r²SCAN": {"bader_charge_without_and_with_the_hole_e": [-1.07, -0.77], "correction_for_the_hole's_images_already_included_eV": 0.0}}, {"line": "Si 2p3/2", "atom": "Si6", "which_is": "surface Si bonded to 3 Co and 2 Si, and to In of the species", "atoms_like_it_with_itself": 2, "bond_lengths_ang": {"Co": [2.22, 2.23, 2.35], "Si": [2.57, 2.61], "species In": [2.79]}, "height_over_the_clean_face's_outermost_heavy_atom_ang": 0.0, "binding_energy_eV": {"r²SCAN": 98.78, "RPBE": 98.9, "PBEsol": 99.05}, "shifts": [{"from": "the substrate's own line", "eV": {"r²SCAN": -0.61, "RPBE": -0.59, "PBEsol": -0.53}, "initial-state_part_in_r²SCAN_eV": -0.39, "final-state_part_in_r²SCAN_eV": -0.22}], "in_r²SCAN": {"bader_charge_without_and_with_the_hole_e": [0.37, -0.49], "correction_for_the_hole's_images_already_included_eV": 0.0}}, {"line": "Co 2p3/2", "atom": "Co7", "which_is": "surface Co bonded to 7 Si, and to Cl of the species", "atoms_like_it_with_itself": 1, "bond_lengths_ang": {"Si": "2.28 to 2.37", "species Cl": [2.4]}, "height_over_the_clean_face's_outermost_heavy_atom_ang": -0.5, "binding_energy_eV": {"r²SCAN": 778.31, "RPBE": 778.35, "PBEsol": 778.36}, "shifts": [{"from": "the substrate's own line", "eV": {"r²SCAN": -0.23, "RPBE": -0.25, "PBEsol": -0.23}, "initial-state_part_in_r²SCAN_eV": -0.07, "final-state_part_in_r²SCAN_eV": -0.16}], "in_r²SCAN": {"bader_charge_without_and_with_the_hole_e": [-0.79, -0.55], "correction_for_the_hole's_images_already_included_eV": 0.0}}, {"line": "Si 2p3/2", "atom": "Si8", "which_is": "surface Si bonded to 3 Co and 2 Si, and to Cl of the species", "atoms_like_it_with_itself": 1, "bond_lengths_ang": {"Co": [2.25, 2.27, 2.28], "Si": [2.53, 2.55], "species Cl": [2.21]}, "height_over_the_clean_face's_outermost_heavy_atom_ang": 0.0, "binding_energy_eV": {"r²SCAN": 99.66, "RPBE": 99.73, "PBEsol": 99.82}, "shifts": [{"from": "the substrate's own line", "eV": {"r²SCAN": 0.27, "RPBE": 0.24, "PBEsol": 0.24}, "initial-state_part_in_r²SCAN_eV": 0.31, "final-state_part_in_r²SCAN_eV": -0.04}], "in_r²SCAN": {"bader_charge_without_and_with_the_hole_e": [0.9, -0.03], "correction_for_the_hole's_images_already_included_eV": 0.0}}], "agreement_of_the_functionals": {"shifts_whose_sign_they_agree_on": 8, "shifts_whose_sign_they_disagree_on": 0, "their_mean_span": "0.07 eV, or 5% of the shifts' mean size"}, "clean_face's_top_atoms'_binding_energies_in_r²SCAN_eV": ["Si bonded to 3 Co and 3 Si, 0.0 Å deep: 98.54", "Co bonded to 7 Si, 0.7 Å deep: 778.24", "Si bonded to 4 Co and 3 Si, 1.4 Å deep: 99.23", "Si bonded to 4 Co, 2.9 Å deep: 99.33"], "structure": {"about": "In Å, with z along the outward normal. The atoms with lines are numbered, and the rest of the species and the slab's nearest atoms follow.", "cell_ang": [[11.259, 0.0, 0.0], [-5.629, 9.75, 0.0], [0.0, 0.0, 22.0]], "atoms": ["In1 0.00 0.00 0.00", "Cl2 4.10 0.83 -0.21", "Cl3 2.08 -1.81 0.27", "Cl4 -0.46 0.35 2.23", "Co5 0.35 -0.16 -2.45", "Si6 -1.62 -1.29 -1.87", "Co7 4.07 -0.19 -2.39", "Si8 2.19 -1.37 -1.89", "Si 4.09 2.11 -1.94", "Co -1.55 -3.40 -2.55", "Co -3.43 -0.16 -2.50", "Co 2.21 -3.47 -2.72", "Si 2.21 0.93 -3.29", "Si 4.10 -2.31 -3.29", "Si 0.37 2.08 -1.89", "Si 6.03 -1.31 -1.89", "Si 0.31 -2.31 -3.31", "Si -1.54 0.89 -3.33", "Si 0.33 -0.17 -4.80", "Si 5.94 0.90 -3.31", "Si 4.07 -0.17 -4.76", "Si -3.43 -2.35 -3.35"]}, "run_times": ["the ground state of a slab in VASP, in PBEsol and then RPBE and then r²SCAN (85 atoms): 1,432 s on 16 vCPUs (AMD EPYC).", "a core hole of a slab in VASP, in PBEsol and then RPBE and then r²SCAN, 8 runs (85 atoms): 1,375 to 2,979 s each on 16 vCPUs (AMD EPYC, Intel Xeon)."]}